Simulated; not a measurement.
{"formula": "MnVF6", "space_group": "P-1", "property": "relaxed structure and formation energy", "method": {"name": "r²SCAN+U (U = 1.7 eV on Mn and 1 eV on V)", "program": "dft", "known_error": "On oxides and halides with a U in our tests, it missed measured formation enthalpies by 0.03 eV per atom and volumes by 1% on average. Its competing phases and elements may have used one too. Put on one zero, their energies agreed within 0.13 meV per atom in nine of ten, but about one magnetic run in fifty ended in another state."}, "notes": ["The hull is built from a list of measured and predicted phases of these elements, in the same method. Most of those were relaxed by a learned potential and then loosely by DFT, which in a few left the potential's cell as it was.", "The energies of the metals with a U, and of O₂, F₂ and Cl₂, each have a shift that is fitted to measured formation enthalpies.", "In our tests on fluorides of Cr and Co, the method favoured the metal's higher valence by about 0.2 eV per metal atom, which bears on the energy above the hull.", "A label such as F1 counts that element's sites, in the structure's order.", "The formation energy is relative to Mn's fitted energy, V's fitted energy and F₂'s fitted energy.", "In our tests on five chlorides and bromides, the gap in r²SCAN with a U was up to 1.5 eV too narrow. We have tested no fluoride, whose gap may be several eV too narrow.", "r²SCAN+U can choose the wrong magnetic order, or give one to a crystal that really has none.", "With a U, an order of the d orbitals can distort a crystal far more than it really does."], "caution": "Some of these results are doubtful; see the notes after them.", "values": {"formation_energy_eV_per_atom": -3.018, "energy_above_hull_meV_per_atom": 0, "band_gap_eV": 1.04, "gap_is_direct": false, "least_direct_gap_eV": 1.1, "density_g_per_cm3": 3.44, "volume_Å3_per_atom": 13.26, "magnetic_order": "ferromagnetic", "kind_of_order_is_decided_in_this_method": true, "net_moment_μB_per_formula_unit": 6.0, "dimensions_of_bonding": 3, "is_polar": false, "nearest_neighbours_Å": {"V–F": 1.84, "Mn–F": 2.07}, "neighbours": {"Mn": "6 F (2 at 2.07, 2 at 2.09 and 2 at 2.11 Å) [MnF₆ octahedron]", "V": "6 F (2 at 1.84, 2 at 1.85 and 2 at 1.87 Å) [VF₆ octahedron]", "F1": "1 V at 1.87 Å and 1 Mn at 2.07 Å (V–F–Mn 145°)", "F2": "1 V at 1.85 Å and 1 Mn at 2.09 Å (V–F–Mn 144°)", "F3": "1 V at 1.84 Å and 1 Mn at 2.11 Å (V–F–Mn 145°)"}, "shortest_distances_of_other_pairs_Å": {"Mn–V": 3.75}, "lowest_mixture_of_other_formulas": [{"formula": "MnF3", "space_group": "C2/c", "share_of_atoms": 0.5, "formation_energy_eV_per_atom": -2.774, "structure_is_from": "the Materials Project"}, {"formula": "VF3", "space_group": "R-3c", "share_of_atoms": 0.5, "formation_energy_eV_per_atom": -3.192}], "energy_above_that_mixture_meV_per_atom": -35}, "structure": {"cell": {"a": 5.159, "b": 5.161, "c": 5.42, "alpha": 62.12, "beta": 62.42, "gamma": 60.79}, "sites": [["Mn", "1a", 0, 0, 0], ["V", "1h", 0.5, 0.5, 0.5], ["F", "2i", 0.1514, 0.3765, 0.7371], ["F", "2i", 0.2667, 0.8487, 0.2686], ["F", "2i", 0.3812, 0.7331, 0.731]], "relaxed_in": "r²SCAN+U (U = 1.7 eV on Mn and 1 eV on V)", "before_relaxation": {"source": "a calculated one from the Open Quantum Materials Database", "space_group": "R-3", "cell": {"a": 4.766, "c": 13.349}, "sites": [["Mn", "3a", 0, 0, 0], ["V", "3b", 0, 0, 0.5], ["F", "18f", 0.0026, 0.3233, 0.419]]}}, "notes_on_the_results": {"notes": ["DFT reaches this structure both by itself and after a learned potential has taken the relaxation's first steps. No distortion of lower symmetry was looked for, except any that an order of spins or orbitals brings, so the crystal may be unstable against one.", "The crystal's relaxation began in space group R-3 with 8 atoms in the primitive cell, and didn't keep that symmetry.", "Through its 6 F, Mn shares corners with 6 V. Through its 6 F, V shares corners with 6 Mn.", "No other structure of this formula was found to lie lower.", "Occupations of the d shells' natural orbitals, out of 1 for each spin, with U = 1.7 eV on Mn and 1 eV on V: Mn, majority 1.00, 0.99 × 2, 0.97, 0.96 and minority 0.07 × 2, 0.02 × 3; V, majority 0.98, 0.31, 0.30, 0.21, 0.20 and minority 0.25, 0.24, 0.15, 0.14, 0.11.", "The electrons with a U may settle in several states, and this is the lowest that a search found in this cell. The orbitals with a U have less symmetry than the starting structure, and the atoms were free to follow.", "The band gap is indirect, from the zone-boundary point k = (0.5, 0.5, 0) to the zone-boundary point k = (0.5, 0, 0). Both edges of the gap belong to the majority spin. The least direct gap within one spin lies at the zone-boundary point k = (0.5, 0.5, 0). Here k is in the reciprocal axes of the conventional cell."]}, "run_times": {"relaxation_and_ground_state": ["The learned potential PET-OMat, first guess at the structure, which DFT may not use (8 atoms): 14 s on 4 vCPUs (AMD EPYC).", "r²SCAN+U single point, 4 runs (8 atoms, spin-polarised): from 12 s (100 k-points) to 60 s (400 k-points, light settings) on 4 vCPUs (AMD EPYC), summing to 2.4 min.", "r²SCAN+U search for the lowest filling of the orbitals, 4 runs (8 atoms, 3×3×3 k-mesh, spin-polarised, light settings): 9 to 62 s each on 4 vCPUs (AMD EPYC), summing to 2.4 min.", "r²SCAN+U single point, 23 runs (8 atoms, spin-polarised): from 7 s (100 k-points) to 25 s (108 k-points) on 4 vCPUs (AMD EPYC), summing to 5.8 min.", "r²SCAN+U single point, 16 runs (spin-polarised): from 9 s (16 atoms, 45 k-points, light settings) to 34 s (16 atoms, 196 k-points, light settings) on 16 vCPUs (AMD EPYC), summing to 4.6 min.", "r²SCAN+U relaxation, 3 runs (8 atoms, spin-polarised): from 13 s (98 k-points, 2 steps) to 37 s (98 k-points, 10 steps) on 4 vCPUs (AMD EPYC), summing to 64 s.", "r²SCAN+U relaxation, 4 runs (spin-polarised): from 17 s (8 atoms, 108 k-points, 7 steps) to 33 s (8 atoms, 7×7×7 k-mesh, 3 steps) on 16 vCPUs (AMD EPYC), summing to 1.8 min.", "r²SCAN+U single point with band energies, 2 runs (8 atoms, 7×7×7 k-mesh, spin-polarised): 13 s (bands at 14 k-points) and 16 s (bands at 263 k-points) on 16 vCPUs (AMD EPYC).", "Together these used 2.6 vCPU-hours."]}}